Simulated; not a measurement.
{"formula": "Ba8Mg2Au", "space_group": "C2/m", "property": "orbital make-up of the electronic states", "method": {"name": "r²SCAN, with Löwdin's projections of the states", "program": "our DFT code", "known_error": "In our tests on 61 crystals, our DFT code and VASP agreed within 0.05 eV on a centre and 1 point on a share nine times in ten, but another choice of orbitals often changes a share by 10 to 60% of itself, and typically moves a centre by 0.1 eV, or by 0.3 for an early metal's d and 0.7 for a metal's p."}, "notes": ["Our DFT code projects the states on free atoms' orbitals, made orthogonal by Löwdin's method, and our own script averages over energy, so counts and shares are approximate.", "A shell's centre is the mean energy of the middle 80% of its filled states, over all its element's atoms, and its marks are the means around their 10% and 90% points. Its count includes its share of the bonds, so a formally empty shell has one too.", "Energies are from the Fermi level, and states are counted down to −12 eV, or −17 for Ba 5p. A shell may have gaps between its marks, so its centre is a mean and needn't be a level. Weight in a distant band can pull a mark far out, and the centre too.", "Densities of states are of both spins, and are converged to about 5%, except beside narrow peaks and in dips. Those at the Fermi level are averaged over about 0.1 eV, so beside a steep edge they take in its tail.", "The rest of the states lies in shells that aren't named, such as most elements' outer s, or in no orbital, as between the atoms. Most metals' empty p shells aren't projected on, so their neighbours' counts and shares take in part of that weight.", "The empty d shell of Ba is projected on for the shares, and not for the counts.", "The d shell of Ba is wide enough to take in part of the neighbours' states, so its weight at the Fermi level can be too high.", "These states are calculated without spin–orbit coupling, which would split Au 5d and Ba 5p.", "The remaining notes are on the crystal's structure and ground state.", "r²SCAN can give a metal moments that are too large, or that the real one lacks, and can choose the wrong order."], "values": {"filled_shells": {"Ba 5p": {"electrons_per_atom": 6.0, "centre_eV": -14.57, "lower_mark_eV": -14.8, "upper_mark_eV": -14.3}, "Au 5d": {"electrons_per_atom": 9.8, "centre_eV": -4.35, "lower_mark_eV": -4.4, "upper_mark_eV": -4.3}}, "states_at_the_fermi_level_per_eV_per_atom": 0.81, "mean_states_per_eV_per_atom_in_ranges_from_the_fermi_level": {"−1.5 to 0 eV": 0.87, "−0.3 to 0 eV": 1.09, "0 to 0.3 eV": 0.91, "0 to 1.5 eV": 1.41}, "shares_at_the_fermi_level_percent": {"Ba 5d": 77, "the rest": 22}, "states_at_the_fermi_level_per_eV_per_atom_of_its_element": {"Ba 5d": 0.85, "Au 5d": 0.043}}, "structure": {"cell": {"a": 21.944, "b": 6.192, "c": 8.197, "beta": 107.08}, "sites": [["Ba", "4i", 0.0911, 0, 0.4115], ["Ba", "4i", 0.1454, 0, 0.9501], ["Ba", "4i", 0.2889, 0, 0.709], ["Ba", "4i", 0.4782, 0, 0.2052], ["Mg", "4i", 0.3166, 0, 0.2781], ["Au", "2a", 0, 0, 0]], "relaxed_in": "r²SCAN", "starting_structure": "a calculated one from the Alexandria database"}, "ground_state": {"method": "r²SCAN", "program": "our DFT code", "energy_above_hull_meV_per_atom": 37, "magnetic_order": "ferromagnetic", "kind_of_order_is_decided_in_this_method": false}, "notes_on_the_results": {"notes": ["Within 1.5 eV of the Fermi level the density of states, per eV and atom and averaged over about 0.1 eV, is highest (2.04) at +1.35 eV. Within 1.5 eV of the Fermi level it is lowest (0.57) at −1.30 eV."]}, "run_times": {"this_property": ["Our DFT code, r²SCAN single point with density of states, 2 runs (11 atoms, 180 k-points, 1,089-point k-mesh for the density of states, spin-polarised): 13 min each on 16 vCPUs (AMD EPYC).", "Of these, the runs added for the analysis of the shells (methods run: r²SCAN) used 3.6 vCPU-hours.", "Of these, the runs added for the analysis of the Fermi level (methods run: r²SCAN) used 3.5 vCPU-hours.", "A calculation may also rest on runs that weren't added for it."]}}